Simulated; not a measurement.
{"formula": "SnO", "space_group": "P4/nmm", "property": "relaxed structure and ground state", "method": {"name": "HSEsol", "program": "dft", "in_general": "The crystal is relaxed with density functional theory in a plane-wave PAW code, using HSEsol, a hybrid of PBEsol with a quarter of exact exchange at short range, with spin. DFT starts from a learned potential's guess (PET-MAD or PET-OMat) where that lies near the starting structure, and from the starting structure too where the guess goes far. A few collinear magnetic orders are tried wherever a moment survives, and the relaxation keeps the starting symmetry unless such an order lowers it. All this is at 0 K, for perfectly ordered crystals, without zero-point energy, spin–orbit coupling, a Hubbard U or long-range dispersion forces. Here r²SCAN relaxes each crystal first and searches its magnetic orders. HSEsol then relaxes it again on a coarser k-mesh, and its energy is corrected to the usual mesh by the change that r²SCAN shows between the two. In HSE06, where we tested it, that leaves an error of about 2 meV per atom in an insulator, and up to 20 in a metal. Where both functionals give a crystal no moments and a gap of over 0.15 eV, and r²SCAN shows that the coarser mesh displaces its structure, that is corrected in the same way.", "caveats": ["HSEsol keeps HSE06's screening length, which HSE06's authors chose partly by its agreement with 13 solids' measured band gaps, and this crystal may have been among them."]}, "structure": {"origin_choice": 2, "cell": {"a": 3.764, "c": 4.81}, "sites": [["Sn", "2c", 0.25, 0.25, 0.2368], ["O", "2a", 0.75, 0.25, 0]], "relaxed_in": "HSEsol", "starting_structure": "a measured one from the Crystallography Open Database", "before_relaxation": {"space_group": "P4/nmm", "origin_choice": 2, "cell": {"a": 3.799, "c": 4.841}, "sites": [["Sn", "2c", 0.25, 0.25, 0.2369], ["O", "2a", 0.75, 0.25, 0]]}}, "values": {"volume_Å3_per_atom": 17.04, "density_g_per_cm3": 6.57, "formation_energy_eV_per_atom": -1.278, "band_gap_eV": 0.28, "least_direct_gap_eV": 2.61, "magnetic_order": "none"}, "measured": ["Measured at an unlisted temperature: a = 3.799 Å and c = 4.841 Å (Izumi, Journal of Solid State Chemistry, 1981; COD 1100021). The relaxed volume is 2.5% smaller. In the measured cell, the relaxed fractional coordinates put every atom within 0.01 Å of its measured place."], "notes_on_the_results": {"notes": ["Relaxed SnO: space group P4/nmm, 4 atoms in the primitive cell, 17.04 Å³ per atom, 6.57 g/cm³", "Neighbours: Sn has 4 O at 2.20 Å [SnO₄, all to one side, with angles of 74 and 118°]. O has 4 Sn at 2.20 Å. The shortest Sn–Sn distance is 3.50 Å.", "The strongest bonds, judged by their lengths, form layers, and the shortest contact between those is Sn–Sn at 3.67 Å.", "Formation energy: −1.278 eV per atom, from grey Sn (space group Fd-3m) and O₂ molecules.", "Magnetism: no moments.", "r²SCAN had relaxed the crystal to 17.90 Å³ per atom.", "Band gap (HSEsol): 0.28 eV, indirect, from Γ to M. The least direct gap is 2.61 eV, at M. On this structure r²SCAN's gap is 0.06 eV, and its least direct gap is 2.29 eV."]}, "run_times": {"this_calculation": ["r²SCAN single point, 10 runs (4 atoms): from 2 s (128 k-points) to 6 s (3,136 k-points) on 4 vCPUs (AMD EPYC), summing to 39 s.", "r²SCAN relaxation, 2 runs (4 atoms): 5 s (490 k-points, 2 steps) and 8 s (256 k-points, 7 steps) on 4 vCPUs (AMD EPYC).", "HSEsol relaxation, 2 runs (4 atoms, 5 steps): 30 s (108 k-points) and 47 s (128 k-points) on 16 vCPUs.", "r²SCAN single point with band energies, 2 runs (4 atoms, 640 k-points): 3 s (bands at 6 k-points) and 5 s (bands at 288 k-points) on 4 vCPUs (AMD EPYC).", "HSEsol single point with band energies (4 atoms, 216 k-points, bands at 1 k-point): 11 s on 16 vCPUs (Intel Xeon).", "Together these used 27 vCPU-minutes."]}}